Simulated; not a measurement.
{"formula": "Ba3Au2", "space_group": "P-3m1", "property": "optical response and colour of a metal", "method": {"name": "r²SCAN", "program": "dft", "known_error": "In our tests on 21 metals, its reflectance near 633 nm missed the measured one by 4 percentage points in the median, but by 19 to 28 in copper, TiN and AuAl₂, and in an earlier test by 38 in VN."}, "notes": ["The spectrum is that of independent particles, without local fields or spin–orbit coupling. The free electrons' damping isn't calculated, but taken as 0.1 eV. The transitions between bands are smeared by 0.1 eV, and their lifetimes, which would smooth peaks and dips, are left out.", "A reflectance is a flat surface's at normal incidence, and the colour is that of its mirror reflection in daylight. They and ε are means over polarisations. The film is free-standing and has that mean ε, and the sunlight is AM1.5G. The sphere is far smaller than the wavelength, and a value for a range is a mean over photon energy.", "r²SCAN puts the filled d bands of Au too high, so any transitions from them begin too low, in a true metal by some tenths of an eV.", "The lowest plasmon is taken as the first energy at which ε₁ rises through zero with an ε₂ under 2, or under 5 if that zero is sharp. The strongest peak of energy loss can lie far higher. Over 8 eV ε₁ often grazes zero, so the plasmon can be many eV wide, and another zero could have counted. Its energy hasn't been tested against measurement."], "caution": "The crystal's structure or ground state is in some doubt; see the notes after the results.", "structure": {"cell": {"a": 5.618, "c": 6.914}, "sites": [["Ba", "1a", 0, 0, 0], ["Ba", "2d", "1/3", "2/3", 0.3244], ["Au", "2d", "1/3", "2/3", 0.8171]], "relaxed_in": "r²SCAN", "starting_structure": "a calculated one from the Alexandria database"}, "values": {"unscreened_plasma_energy_of_free_electrons_eV": 3.25, "least_unscreened_plasma_energy_over_polarisations_eV": 3.16, "polarisation_of_plasmon_and_onset": "none, as they are those of the mean ε", "lowest_plasmon_eV": 8.75, "interband_onset_eV": null, "reflectance_percent": {"450 nm": 32, "550 nm": 57, "633 nm": 60, "650 nm": 63}, "permittivity_at_633_nm": {"ε1": -5.9, "ε2": 6.7}, "interband_ε2": {"0.5 eV": 38, "0.75 eV": 38, "1 eV": 27, "1.25 eV": 18, "1.5 eV": 13, "2 eV": 6.4, "3 eV": 3.2, "5 eV": 5.4}, "plasmonic_quality_−ε1/ε2_at_633_nm": 0.89, "colour_CIELAB": {"L*": 78, "a*": 1, "b*": 25, "C*": 25}, "sunlight_absorbed_by_an_opaque_piece_percent": 44, "daylight_through_a_10_nm_film_percent": 59, "width_of_hyperbolic_range_eV": 0.0, "absorption_of_a_small_sphere_in_water_um2_per_um3": {"400 to 700 nm": 45, "700 to 1350 nm": 8.1}, "mean_interband_ε2_from_800_to_2500_nm": 27}, "ground_state": {"method": "r²SCAN", "program": "dft", "energy_above_hull_meV_per_atom": 13, "magnetic_order": "none"}, "notes_on_the_results": {"notes": ["The free electrons' plasma energy is 3.25 eV (3.2 across c and 3.4 along c). The mean ε₁ first rises through zero at 3.11 eV, but with an ε₂ of 2.7 that is too damped to count as a plasmon. With such a loss a zero counts only if its width is under a fifth of its energy, and this one's width is 1.04 eV. The lowest zero that is sharp, or has little loss, is the plasmon at 8.75 eV. By axis, the lowest plasmons are: none under 8 eV (a zero at 3.03 eV is too damped) across c and 3.29 eV along c.", "Up to 8 eV, the mean ε₂ of the transitions between bands has a local peak of 7.4 at 4.1 eV. It is already over 1 at 0.3 eV, the lowest energy that is looked at, so no onset is given. A clear window, in which it stays under 1 just above the plasmon, is looked for only where the plasmon lies under 5 eV.", "At 633 nm, depending on the polarisation, it reflects 64% across c and 54% along c, a contrast of 10 points.", "Between 0.5 and 5 eV, a small sphere of it in water absorbs with its most prominent peak at 2.35 eV, where its cross-section for each volume is 69 μm² per μm³ and ε is −3.3 + 3.4i for the polarisation that absorbs most. The sphere's plasmon needs ε₁ near −3.5 and a small ε₂.", "From 3.04 eV to 3.28 eV, ε₁ is negative for one polarisation and positive for another, and that is the widest of several such stretches. But to count as hyperbolic it has to be larger in size than ε₂ in both, and no such range is 0.05 eV wide. Within that stretch it comes nearest at 3.15 eV, where ε is 0.75 + 2.3i across c and −0.88 + 2.9i along c.", "The remaining notes are on the crystal's structure and ground state.", "The crystal lies 13 meV per atom above another structure of this formula, one from the Materials Project in space group R-3."]}, "run_times": {"this_property": ["r²SCAN single point with independent-particle optics (5 atoms, 448 k-points, 101 bands, k·p interpolation between the k-points): 58 s on 4 vCPUs (Intel Xeon)."]}}